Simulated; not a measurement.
{"formula": "C38H30Cl2O2P2Ru", "space_group": "P-1", "property": "relaxed structure and formation energy", "method": {"name": "r²SCAN+rVV10", "program": "dft", "known_error": "On molecular and organic crystals with hydrogen in our tests, none with a Hubbard U, it put 14 formation energies 0.1 eV per atom below their measured enthalpies, and made volumes 5% too small, on average. Its competing phases and elements may have used any of our builds. Put on one zero, their energies agreed within 0.13 meV per atom in nine of ten, but about one magnetic run in fifty ended in another state."}, "notes": ["The hull is built from a list of measured and predicted phases of these elements, in the same method. Most of those were relaxed by a learned potential and then loosely by DFT, which in a few left the potential's cell as it was.", "In our tests the cohesive energies of 22 transition metals missed by 0.4 eV per atom on average, and a compound carries its elements' errors in proportion.", "The formation energy leaves out zero-point energy, which matters with so much hydrogen.", "The cohesive energy is relative to free atoms, and not to free molecules.", "An organic compound can lie far above the hull and still keep, since its bonds change only over high barriers.", "The groups are judged by their atoms' distances, and leave out bonds to metals.", "A label such as H1 counts that element's sites, in the structure's order.", "Our list of phases has no other structure of this formula, so none was compared.", "In a crystal of molecules, the gap in r²SCAN+rVV10 was typically 35 to 45% narrower than by G₀W₀ in our tests."], "structure": {"cell": {"a": 8.769, "b": 10.354, "c": 10.63, "alpha": 107.51, "beta": 111.6, "gamma": 101.98}, "sites": [["Ru", "1a", 0, 0, 0], ["H", "2i", 0.0044, 0.6328, 0.1581], ["H", "2i", 0.004, 0.3805, 0.4605], ["H", "2i", 0.049, 0.0749, 0.722], ["H", "2i", 0.1221, 0.4635, 0.2479], ["H", "2i", 0.202, 0.1762, 0.6025], ["H", "2i", 0.2574, 0.5347, 0.7066], ["H", "2i", 0.3122, 0.442, 1.0052], ["H", "2i", 0.332, 0.782, 0.7426], ["H", "2i", 0.3383, 0.2031, 0.3121], ["H", "2i", 0.3969, 0.8637, 1.0014], ["H", "2i", 0.4222, 0.0826, 0.5533], ["H", "2i", 0.4096, 0.65, 0.4377], ["H", "2i", 0.4829, 0.8847, 0.6226], ["H", "2i", 0.5131, 0.6936, 0.0872], ["H", "2i", 0.4484, 0.4788, 0.2415], ["C", "2i", 0.0171, 0.5705, 0.8245], ["C", "2i", 0.0835, 0.4752, 0.8752], ["C", "2i", 0.1293, 0.7103, 0.867], ["C", "2i", 0.1445, 0.0326, 0.7013], ["C", "2i", 0.1327, 0.9325, 0.1389], ["C", "2i", 0.1329, 0.3751, 0.4817], ["C", "2i", 0.1545, 0.2796, 0.3698], ["C", "2i", 0.179, 0.9212, 0.7419], ["C", "2i", 0.2304, 0.09, 0.6331], ["C", "2i", 0.262, 0.5184, 0.9684], ["C", "2i", 0.2753, 0.4614, 0.6206], ["C", "2i", 0.3081, 0.7546, 0.9642], ["C", "2i", 0.3019, 0.868, 0.7127], ["C", "2i", 0.32, 0.2717, 0.4003], ["C", "2i", 0.3531, 0.0369, 0.6049], ["C", "2i", 0.3739, 0.6583, 0.0136], ["C", "2i", 0.3876, 0.9261, 0.6444], ["C", "2i", 0.4403, 0.4519, 0.6506], ["C", "2i", 0.4619, 0.3567, 0.5406], ["P", "2i", 0.0392, 0.8374, 0.8087], ["O", "2i", 0.2036, 0.8873, 0.2192], ["Cl", "2i", 0.2594, 0.192, 0.0557]], "relaxed_in": "r²SCAN+rVV10", "before_relaxation": {"source": "a measured one from the Crystallography Open Database", "space_group": "P-1", "cell": {"a": 9.087, "b": 10.346, "c": 11.003, "alpha": 108.29, "beta": 113.67, "gamma": 100.07}, "sites": [["Ru", "1a", 0, 0, 0], ["H", "2i", 0.0038, 0.6246, 0.1715], ["H", "2i", 0.0284, 0.3755, 0.4596], ["H", "2i", 0.0544, 0.0664, 0.7247], ["H", "2i", 0.1088, 0.461, 0.2513], ["H", "2i", 0.1976, 0.161, 0.6215], ["H", "2i", 0.2609, 0.5179, 0.692], ["H", "2i", 0.2851, 0.443, 0.9902], ["H", "2i", 0.3149, 0.7912, 0.7523], ["H", "2i", 0.3344, 0.2058, 0.3307], ["H", "2i", 0.3639, 0.838, 0.9924], ["H", "2i", 0.3994, 0.0707, 0.5838], ["H", "2i", 0.4332, 0.6518, 0.4369], ["H", "2i", 0.4581, 0.8858, 0.6492], ["H", "2i", 0.469, 0.6742, 0.0722], ["H", "2i", 0.47, 0.4958, 0.2562], ["C", "2i", 0.007, 0.5661, 0.8136], ["C", "2i", 0.07, 0.4681, 0.861], ["C", "2i", 0.1172, 0.7047, 0.8626], ["C", "2i", 0.1353, 0.0302, 0.7095], ["C", "2i", 0.135, 0.9265, 0.14], ["C", "2i", 0.1364, 0.37, 0.4803], ["C", "2i", 0.1584, 0.2766, 0.3721], ["C", "2i", 0.1705, 0.9194, 0.7487], ["C", "2i", 0.221, 0.0869, 0.6477], ["C", "2i", 0.243, 0.5085, 0.958], ["C", "2i", 0.2755, 0.4553, 0.6196], ["C", "2i", 0.2903, 0.7452, 0.9596], ["C", "2i", 0.2914, 0.8652, 0.7262], ["C", "2i", 0.3196, 0.2684, 0.4032], ["C", "2i", 0.342, 0.0328, 0.625], ["C", "2i", 0.3531, 0.6471, 0.0074], ["C", "2i", 0.3771, 0.922, 0.6643], ["C", "2i", 0.4369, 0.4471, 0.6506], ["C", "2i", 0.4589, 0.3536, 0.5424], ["P", "2i", 0.032, 0.8366, 0.8084], ["O", "2i", 0.1978, 0.8884, 0.2121], ["Cl", "2i", 0.2522, 0.1867, 0.0627]]}}, "values": {"formation_energy_eV_per_atom": -0.075, "energy_above_hull_meV_per_atom": 185, "cohesive_energy_eV_per_atom": 5.21, "band_gap_eV": 2.81, "gap_is_direct": false, "least_direct_gap_eV": 2.82, "density_g_per_cm3": 1.56, "volume_Å3_per_atom": 10.65, "magnetic_order": "none", "covalent_groups_of_non_metals_per_formula_unit": {"C18H15P": 2, "CO": 2}, "dimensions_of_bonding": 0, "is_polar": false, "nearest_neighbours_Å": {"H–C": 1.08, "C–O": 1.14, "C–C": 1.39, "C–P": 1.82, "Ru–C": 1.93, "Ru–Cl": 2.43}, "neighbours": {"Ru": "2 C at 1.93 Å (180° apart), 2 P at 2.40 Å and 2 Cl at 2.43 Å [RuC₂P₂Cl₂ octahedron, angles 87 to 93°]", "H1, H2, H3, H4, H5, H6, H7, H8, H9, H10, H11, H12, H13, H14 and H15": "1 C at 1.08 to 1.09 Å", "C1, C2, C4, C6, C9, C10, C11, C12, C13, C14, C15, C16, C17, C18 and C19": "1 H at 1.08 to 1.09 Å and 2 C at 1.39 to 1.40 Å (C–C–C 120 to 121°)", "C3, C7 and C8": "2 C at 1.39 to 1.40 Å (119° apart) and 1 P at 1.82 to 1.83 Å", "C5": "1 O at 1.14 Å and 1 Ru at 1.93 Å (O–C–Ru 177°)", "P": "3 C (1 at 1.82 and 2 at 1.83 Å) and 1 Ru at 2.40 Å", "O": "1 C at 1.14 Å", "Cl": "1 Ru at 2.43 Å"}, "lowest_mixture_of_other_formulas": [{"formula": "C", "share_of_atoms": 0.427}, {"formula": "CH4", "space_group": "I-43m", "share_of_atoms": 0.4, "formation_energy_eV_per_atom": -0.258, "structure_is_from": "the Materials Project"}, {"formula": "(H3O)Cl", "space_group": "R3m", "share_of_atoms": 0.133, "formation_energy_eV_per_atom": -0.969, "structure_is_from": "the Materials Project"}, {"formula": "RuP2", "space_group": "Pnnm", "share_of_atoms": 0.04, "formation_energy_eV_per_atom": -0.701, "structure_is_from": "the Materials Project"}], "energy_above_that_mixture_meV_per_atom": 185}, "measured": ["The calculation began from the structure of COD 2100044 (Acta Crystallographica B, 2005, doi:10.1107/S0108768105009651)."], "notes_on_the_results": {"notes": ["DFT reaches this structure both by itself and after a learned potential has taken the relaxation's first steps. No distortion of lower symmetry was looked for, except any that an order of spins or orbitals brings, so the crystal may be unstable against one.", "Its volume ends 5% smaller than in the measured structure from which it began. The calculation leaves out thermal and zero-point expansion.", "The strongest bonds, judged by their lengths, form separate RuH₃₀C₃₈P₂O₂Cl₂ groups, and the shortest contact between those is H–H at 1.98 Å. Between atoms other than H it is C–O at 3.21 Å.", "The formation energy is relative to hcp Ru, H₂ molecules, graphite, black P (measured enthalpies usually start from red P or else from white P, which lies higher), O₂ molecules and Cl₂ molecules.", "No moments survive from a start with parallel spins.", "The band gap is indirect, from the zone-boundary point k = (−0.5, 0.5, 0.5) to the zone-boundary point k = (0, 0.5, −0.5). The least direct gap lies at a point near k = (−0.04, 0.3, 0.33). Here k is in the reciprocal axes of the conventional cell."]}, "run_times": {"relaxation_and_ground_state": ["The learned potential PET-MAD, first guess at the structure, which DFT may not use (75 atoms): 34 s on 4 vCPUs (Intel Xeon).", "r²SCAN+rVV10 single point, 2 runs (75 atoms, 12 k-points, spin-polarised): 47 to 65 s each on 16 vCPUs (Intel Xeon).", "r²SCAN+rVV10 relaxation, 5 runs (75 atoms): from 10 s (18 k-points, 2 steps) to 78 s (60 k-points, 2 steps) on 16 vCPUs, summing to 2.8 min.", "r²SCAN+rVV10 single point with band energies, 2 runs (75 atoms, 18 k-points): 18 s (bands at 37 k-points) and 61 s (bands at 68 k-points) on 16 vCPUs.", "Together these used 97 vCPU-minutes."]}}